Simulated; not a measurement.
{"series": "Knocking Cl, kicked with any ligands of its own, off α-quartz SiO₂(0001) with 9.7 geminal silanols per nm², along the normal, after a modification (1 in the cell, or 0.7 per nm²)", "what_changes": "the modifier, and with it the site", "about": "These values are gathered from the members' own records, and the series may have further members that aren't given here. A pair of members is compared in the methods that have both. The methods disagree on it if two put it in opposite orders, each by more than any stated margin, and it's otherwise too close to tell if one is within that margin. Signs are counted likewise. A percentage is null where the mean size is within the margin. Agreement between methods doesn't show that they're right.", "quantities": [{"quantity": "the least kick that takes it off, in eV", "methods_and_checks": ["Molecular dynamics in r²SCAN in VASP, on few k-points, with each threshold found to within 3%. Where surfaces are compared, each has one site, chosen for its few bonds to the host, and beside a foreign atom if any is. It needn't be the easiest site. A group's atoms all get the same velocity, and the threshold for a recoil of just one of them could be quite different. A sample was searched again in other functionals. Three thresholds in r²SCAN were checked against electron-beam damage. A threshold's largest part is the energy to free an atom, which was checked by 24 elements' cohesive energies, without zero-point or spin–orbit terms. In r²SCAN those are a mean of 0.36 eV (6%) off, and the differences between elements 0.51 eV (25%), of which 94% have the right sign. The three thresholds meet the marks that were set beforehand, and those differences miss theirs, of 20%. Neither check has a surface of this sort, so it's unchecked."], "members": [{"member": "OH replaced by Cl: Cl from atom 138, with 1 bond to Si", "r²SCAN": 6.12}, {"member": "added HCl: HCl from atom 140, with 0 bonds to the rest", "r²SCAN": 0.391}]}, {"quantity": "the frozen removal energy, in eV", "methods_and_checks": ["In VASP, on few k-points. The energy to take the kicked atoms far away with every atom frozen, theirs and the slab's, as single points on the r²SCAN structure. The slab and the free atoms are each neutral, and each the lowest that a few starting spins led to. The other methods start from r²SCAN's electronic states, and only rVV10 has long-range dispersion. Nothing relaxes, so it's more than a desorption energy. It can't be measured."], "members": [{"member": "OH replaced by Cl: Cl from atom 138, with 1 bond to Si", "r²SCAN": 5.06, "r²SCAN+rVV10": 5.18, "PBEsol": 5.33, "RPBE": 4.69, "HSE06": 5.04}, {"member": "added HCl: HCl from atom 140, with 0 bonds to the rest", "r²SCAN": 0.55, "r²SCAN+rVV10": 0.65, "PBEsol": 0.62, "RPBE": 0.3, "HSE06": 0.47}], "agreement": {"margin": 0.1, "all methods": {"on_each_member's_sign": {"agree": 2, "disagree": 0}, "on_each_pair's_order": {"agree": 1, "disagree": 0}}, "r²SCAN+rVV10 against r²SCAN": {"on_each_member's_sign": {"agree": 2, "disagree": 0}, "on_each_pair's_order": {"agree": 1, "disagree": 0}, "mean_difference": 0.11, "mean_absolute_difference_as_percent_of_the_mean_size": 3.9, "mean_absolute_difference_in_changes_between_members_as_percent_of_their_mean_size": 0.4}, "PBEsol against r²SCAN": {"on_each_member's_sign": {"agree": 2, "disagree": 0}, "on_each_pair's_order": {"agree": 1, "disagree": 0}, "mean_difference": 0.17, "mean_absolute_difference_as_percent_of_the_mean_size": 6.1, "mean_absolute_difference_in_changes_between_members_as_percent_of_their_mean_size": 4.4}, "RPBE against r²SCAN": {"on_each_member's_sign": {"agree": 2, "disagree": 0}, "on_each_pair's_order": {"agree": 1, "disagree": 0}, "mean_difference": -0.31, "mean_absolute_difference_as_percent_of_the_mean_size": 11.1, "mean_absolute_difference_in_changes_between_members_as_percent_of_their_mean_size": 2.7}, "HSE06 against r²SCAN": {"on_each_member's_sign": {"agree": 2, "disagree": 0}, "on_each_pair's_order": {"agree": 1, "disagree": 0}, "mean_difference": -0.05, "mean_absolute_difference_as_percent_of_the_mean_size": 1.8, "mean_absolute_difference_in_changes_between_members_as_percent_of_their_mean_size": 1.3}}}]}